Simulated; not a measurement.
{"formula": "C12H12IN3O", "space_group": "P-1", "property": "relaxed structure and formation energy", "method": {"name": "r²SCAN+rVV10", "program": "dft", "known_error": "On molecular and organic crystals with hydrogen in our tests, none with a Hubbard U, it put 14 formation energies 0.1 eV per atom below their measured enthalpies, and made volumes 5% too small, on average. Its competing phases and elements may have used any of our builds. Put on one zero, their energies agreed within 0.13 meV per atom in nine of ten, but about one magnetic run in fifty ended in another state."}, "notes": ["The values with spin–orbit coupling rest on a further run, with no atom moved. All the others leave it out.", "The hull is built from a list of measured and predicted phases of these elements, in the same method. Most of those were relaxed by a learned potential and then loosely by DFT, which in a few left the potential's cell as it was.", "The formation energy leaves out zero-point energy, which matters with so much hydrogen, and in our tests those of compounds rich in N–H bonds lay 0.06 to 0.19 eV per atom below their measured enthalpies.", "The cohesive energy is relative to free atoms, and not to free molecules.", "An organic compound can lie far above the hull and still keep, since its bonds change only over high barriers.", "The groups are judged by their atoms' distances, and leave out bonds to metals.", "A label such as C1 counts that element's sites, in the structure's order.", "The formation energy is relative to graphite, H₂ molecules, O₂ molecules, N₂ molecules and solid I₂.", "Our list of phases has no other structure of this formula, so none was compared.", "In a crystal of molecules, the gap in r²SCAN+rVV10 was typically 35 to 45% narrower than by G₀W₀ in our tests."], "structure": {"cell": {"a": 4.066, "b": 10.539, "c": 14.598, "alpha": 72.59, "beta": 84.73, "gamma": 78.58}, "sites": [["C", "2i", 0.0026, 0.1389, 0.0832], ["C", "2i", 0.0426, 0.2413, 0.1251], ["C", "2i", 0.2235, 0.3247, 0.059], ["C", "2i", 0.2812, 0.8399, 0.3528], ["C", "2i", 0.2921, 0.8973, 0.4262], ["C", "2i", 0.3414, 0.303, 0.4872], ["C", "2i", 0.3527, 0.3601, 0.561], ["C", "2i", 0.4448, 0.6469, 0.2793], ["C", "2i", 0.4584, 0.3293, 0.8971], ["C", "2i", 0.4596, 0.2636, 0.819], ["C", "2i", 0.4592, 0.7102, 0.3582], ["C", "2i", 0.4827, 0.8264, 0.5062], ["H", "2i", 0.1279, 0.8958, 0.2914], ["H", "2i", 0.1493, 0.9974, 0.4211], ["H", "2i", 0.1927, 0.0244, 0.9175], ["H", "2i", 0.1914, 0.3585, 0.425], ["H", "2i", 0.1927, 0.6257, 0.2775], ["H", "2i", 0.2156, 0.4613, 0.5558], ["H", "2i", 0.2127, 0.2379, 0.8181], ["H", "2i", 0.3108, 0.4147, 0.0597], ["H", "2i", 0.3246, 0.9584, 0.8232], ["H", "2i", 0.3645, 0.833, 0.1613], ["H", "2i", 0.3868, 0.4511, 0.7059], ["H", "2i", 0.5027, 0.1269, 0.4378], ["O", "2i", 0.4076, 0.5748, 0.1098], ["N", "2i", 0.1461, 0.9701, 0.8744], ["N", "2i", 0.1495, 0.159, 0.9963], ["N", "2i", 0.2865, 0.2732, 0.9824], ["I", "2i", 0.144, 0.7455, 0.7414]], "relaxed_in": "r²SCAN+rVV10", "before_relaxation": {"source": "a measured one from the Crystallography Open Database", "space_group": "P-1", "cell": {"a": 4.168, "b": 10.654, "c": 14.669, "alpha": 73.01, "beta": 84.89, "gamma": 78.77}, "sites": [["C", "2i", 0.008, 0.14, 0.0841], ["C", "2i", 0.0495, 0.2408, 0.1267], ["C", "2i", 0.2258, 0.3226, 0.0615], ["C", "2i", 0.289, 0.8374, 0.3512], ["C", "2i", 0.3027, 0.8936, 0.4253], ["C", "2i", 0.3411, 0.3037, 0.4914], ["C", "2i", 0.3531, 0.3583, 0.5656], ["C", "2i", 0.4462, 0.6476, 0.2758], ["C", "2i", 0.4506, 0.3288, 0.8996], ["C", "2i", 0.4547, 0.2638, 0.8216], ["C", "2i", 0.4629, 0.7093, 0.3552], ["C", "2i", 0.4892, 0.8242, 0.5038], ["H", "2i", 0.1635, 0.8853, 0.2988], ["H", "2i", 0.1856, 0.9785, 0.4218], ["H", "2i", 0.188, 0.015, 0.912], ["H", "2i", 0.2195, 0.3525, 0.4383], ["H", "2i", 0.2249, 0.633, 0.2736], ["H", "2i", 0.2338, 0.4429, 0.5622], ["H", "2i", 0.2389, 0.2445, 0.8181], ["H", "2i", 0.2925, 0.3978, 0.0681], ["H", "2i", 0.3, 0.953, 0.836], ["H", "2i", 0.3926, 0.82, 0.1633], ["H", "2i", 0.4096, 0.4384, 0.7109], ["H", "2i", 0.4991, 0.1377, 0.4473], ["O", "2i", 0.4201, 0.5756, 0.1065], ["N", "2i", 0.1391, 0.968, 0.874], ["N", "2i", 0.1492, 0.1596, 0.9974], ["N", "2i", 0.2858, 0.2729, 0.9845], ["I", "2i", 0.1318, 0.7461, 0.7401]]}}, "values": {"formation_energy_eV_per_atom": -0.069, "energy_above_hull_meV_per_atom": 248, "cohesive_energy_eV_per_atom": 4.87, "band_gap_eV": 2.82, "gap_is_direct": false, "least_direct_gap_eV": 3.07, "density_g_per_cm3": 1.94, "volume_Å3_per_atom": 10.08, "magnetic_order": "none", "formation_energy_with_spin_orbit_eV_per_atom": -0.068, "band_gap_with_spin_orbit_eV": 2.82, "least_direct_gap_with_spin_orbit_eV": 3.06, "covalent_groups_of_non_metals_per_formula_unit": {"C12H12IN3O": 1}, "dimensions_of_bonding": 0, "is_polar": false, "nearest_neighbours_Å": {"H–N": 1.01, "C–H": 1.08, "C–O": 1.22, "C–N": 1.33, "C–C": 1.36, "C–I": 2.06}, "neighbours": {"C1": "2 N at 1.33 and 1.36 Å and 1 C at 1.43 Å", "C2": "2 C at 1.36 and 1.43 Å (106° apart) and 1 I at 2.06 Å", "C3": "1 H at 1.08 Å, 1 C at 1.36 Å and 1 N at 1.37 Å (C–C–N 106°)", "C4, C5, C6, C7 and C12": "1 H at 1.08 to 1.09 Å and 2 C at 1.39 to 1.40 Å (C–C–C 120 to 121°)", "C8 and C10": "2 H at 1.09 to 1.10 Å (106° apart) and 2 C at 1.50 to 1.53 Å (C–C–C 112°)", "C9": "1 O at 1.22 Å, 1 N at 1.40 Å and 1 C at 1.50 Å", "C11": "3 C (1 at 1.39, 1 at 1.40 and 1 at 1.50 Å)", "H1, H2, H4, H5, H6, H7, H8, H10, H11 and H12": "1 C at 1.08 to 1.10 Å", "H3": "1 N at 1.02 Å, facing 1 N at 2.05 Å (N–H···N 164°)", "H9": "1 N at 1.01 Å, with 1 I to the side at 3.07 Å (N–H···I 106°)", "O": "1 C at 1.22 Å", "N1": "2 H at 1.01 and 1.02 Å (116° apart) and 1 C at 1.36 Å", "N2": "1 C at 1.33 Å and 1 N at 1.38 Å (C–N–N 105°)", "N3": "2 C at 1.37 and 1.40 Å and 1 N at 1.38 Å", "I": "1 C at 2.06 Å"}, "lowest_mixture_of_other_formulas": [{"formula": "C", "share_of_atoms": 0.414}, {"formula": "NH3·H2O", "space_group": "Pbca", "share_of_atoms": 0.241, "formation_energy_eV_per_atom": -0.675}, {"formula": "NH4I", "space_group": "P4/nmm", "share_of_atoms": 0.207, "formation_energy_eV_per_atom": -0.499, "structure_is_from": "the Materials Project"}, {"formula": "NH3", "space_group": "P2_13", "share_of_atoms": 0.138, "formation_energy_eV_per_atom": -0.365, "structure_is_from": "the Materials Project"}], "energy_above_that_mixture_meV_per_atom": 248}, "measured": ["Measured at 120 K: a = 4.168 Å, b = 10.654 Å, c = 14.669 Å, α = 73.01°, β = 84.89° and γ = 78.77° (Leggott et al., Chemical communications (Cambridge, England), 2020; COD 7126694). The relaxed volume is 4.2% smaller. In the measured cell, the relaxed fractional coordinates put every atom but H within 0.07 Å of its measured place, and every H within 0.23 Å. A measured place of H is often rough, above all where it was found with X-rays, which hardly see H and put it too near the atom that it is bonded to."], "notes_on_the_results": {"notes": ["DFT reaches this structure both by itself and after a learned potential has taken the relaxation's first steps. No distortion of lower symmetry was looked for, except any that an order of spins or orbitals brings, so the crystal may be unstable against one.", "The strongest bonds, judged by their lengths, form separate C₁₂H₁₂ON₃I groups, and the shortest contact between those is H–N at 2.05 Å. Between atoms other than H it is N–N at 3.04 Å.", "No moments survive from a start with parallel spins.", "The band gap is indirect, from the zone-boundary point k = (0.5, 0.5, 0.5) to a point near k = (−0.09, 0.38, 0.01). The least direct gap lies at the zone-boundary point k = (0.5, 0.5, 0.5). Here k is in the reciprocal axes of the conventional cell."]}, "run_times": {"relaxation_and_ground_state": ["The learned potential PET-MAD, first guess at the structure, which DFT may not use (58 atoms): 30 s on 4 vCPUs (Intel Xeon).", "r²SCAN+rVV10 single point, 3 runs (58 atoms): from 7 s (12 k-points) to 15 s (20 k-points, spin-polarised) on 16 vCPUs (AMD EPYC), summing to 36 s.", "r²SCAN+rVV10 relaxation, 5 runs (58 atoms): from 10 s (20 k-points, 2 steps) to 41 s (20 k-points, 15 steps) on 16 vCPUs (AMD EPYC), summing to 2.2 min.", "r²SCAN+rVV10 single point with band energies, 3 runs (58 atoms, 20 k-points): from 14 s (bands at 38 k-points) to 22 s (bands at 73 k-points) on 16 vCPUs (AMD EPYC), summing to 51 s.", "r²SCAN+rVV10+SOC single point with band energies (58 atoms, 12 k-points, bands at 11 k-points): 20 s on 16 vCPUs (AMD EPYC).", "Together these used 66 vCPU-minutes."]}}